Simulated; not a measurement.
{"formula": "Ca2HfZrO6", "space_group": "P2_1/c", "property": "point defect", "of": {"defect": "O vacancy", "site": ["O", "4e", 0.3549, 0.0401, 0.2489]}, "method": {"name": "HSE06 supercell at one k-point, with the atoms held where r²SCAN left them after a search in PBEsol, and corrected for its size", "program": "VASP 6.6.1, with our DFT code for the band gap and the permittivities, and pydefect 0.10.1 for the correction", "known_error": "Seven anion vacancies' levels were 0.5 eV from measured ones on average."}, "notes": ["The remaining notes are on the crystal's structure and ground state.", "The gap in r²SCAN is typically 20 to 30% too narrow, by our tests."], "caution": "Some of these results are doubtful; see the notes after them.", "structure": {"cell": {"a": 5.567, "b": 5.753, "c": 9.737, "beta": 124.85}, "sites": [["Ca", "4e", 0.2367, 0.051, 0.7501], ["Hf", "2a", 0, 0, 0], ["Zr", "2d", 0.5, 0, 0.5], ["O", "4e", 0.1407, 0.2016, 0.4436], ["O", "4e", 0.2449, 0.6998, 0.444], ["O", "4e", 0.3549, 0.0401, 0.2489]], "relaxed_in": "r²SCAN", "starting_structure": "a calculated one from the Alexandria database"}, "values": {"host_band_gap_eV": 5.86, "stable_charges": [2, 1, 0], "further_charges_may_be_stable": true, "transition_levels": [{"charges": "+2/+1", "above_valence_band_eV": 3.63, "below_conduction_band_eV": 2.22}, {"charges": "+1/0", "above_valence_band_eV": 4.51, "below_conduction_band_eV": 1.34}]}, "ground_state": {"method": "r²SCAN", "program": "our DFT code", "energy_above_hull_meV_per_atom": 0, "magnetic_order": "none"}, "notes_on_the_results": {"notes": ["Charges from +2 to 0 were calculated, in a supercell of 80 atoms whose images lie 11.1 Å apart. There, at one mean-value k-point, away from Γ, VASP relaxed eight defect structures with PBEsol, and then, with r²SCAN, the best at each charge that the defect held. A relaxation stops, often at its first step in the second functional, once it is predicted to gain under 4 meV more in the first or 8 meV in the second, and that gain is counted. One that runs out of steps may have up to 50 meV left. The size correction (after Kumagai and Oba) uses a static permittivity of 27 to 45 by axis. Of three sites it is on the one that is lowest at a charge of +2, by 0.06 and 0.08 eV in PBEsol. Its other charges were started only there, and on another site its levels may differ.", "VASP then ran HSE06 on three of the defect's structures and on the perfect cell, with the atoms held. Those are the states that were stable in r²SCAN or might become so, and the hybrid hasn't tested any other charge. The valence-band top is the perfect cell's highest level, moved by r²SCAN's step from its k-point to the true top, and the gap of 5.9 eV is HSE06's by our DFT code. These values leave out spin–orbit coupling, which narrows the ground state's gap by 0.03 eV.", "As the Fermi level rises through the gap, the defect's charge goes from +2 to +1, then 0. (+2/+1) lies 3.63 eV above the valence-band top and 2.22 eV below the conduction-band bottom. (+1/0) lies 4.51 eV above the valence-band top and 1.34 eV below the conduction-band bottom. No negative state was found to be stable in the gap.", "Counting from the valence-band top, the study from r²SCAN's energies, in the same gap, has (+2/+1) at 3.57 eV; (+1/0) at 4.52 eV.", "At a charge of +2, its nearest Hf (at first 2.09 Å away) moves about 0.25 Å outwards, its nearest Zr (at first 2.10 Å away) moves about 0.25 Å outwards, and its 2 nearest Ca (at first 2.33 to 2.44 Å away) move about 0.15 Å outwards. At a charge of +1, with one unpaired electron and 49% of the atoms' spin on one Hf and one Zr, its nearest Hf (at first 2.09 Å away) moves about 0.1 Å outwards, its nearest Zr (at first 2.10 Å away) moves about 0.1 Å outwards, and its 2 nearest Ca (at first 2.33 to 2.44 Å away) move about 0.05 Å outwards. At a charge of 0, its nearest Hf (at first 2.09 Å away) moves by under 0.05 Å on average, its nearest Zr (at first 2.10 Å away) moves by under 0.05 Å on average, and its 2 nearest Ca (at first 2.33 to 2.44 Å away) move by under 0.05 Å on average.", "No run was made at a negative charge, since the search stops where PBEsol shows no level of the defect's own for more electrons, so such a state isn't ruled out.", "HSE06 often makes so wide a gap too narrow, by a few tenths of an eV or, in the widest, by over 2 eV, so levels may lie further from one edge or both than is given, and one just inside the true gap may be missed."]}, "run_times": {"this_property": ["Our DFT code, r²SCAN single point (20 atoms, 36 k-points): 16 s on 4 vCPUs (Intel Xeon).", "Our DFT code, HSE06 single point with band energies (20 atoms, 24 k-points, bands at 3 k-points): 71 s on 16 vCPUs (AMD EPYC).", "Our DFT code, r²SCAN single point with band energies (20 atoms, 72 k-points, bands at 4 k-points): 28 s on 4 vCPUs (Intel Xeon).", "Our DFT code, r²SCAN DFPT Γ-point phonons, permittivity and Born charges with their ground state (20 atoms, 36 k-points, further k-points of its own for the field's response): 61 s on 16 vCPUs (AMD EPYC).", "pydefect, finite-size charge corrections, 10 runs: 2 to 3 s each on 4 vCPUs (AMD EPYC), summing to 21 s.", "Its runs, timed or not, include those on the perfect crystal, and the semilocal search for the defect's structures."]}}